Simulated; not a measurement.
{"formula": "FrCuNiF6", "space_group": "Imma", "property": "band gap", "method": {"name": "HSE06, without phonons or spin–orbit coupling", "program": "dft", "known_error": "In our tests on 44 magnetic insulators of 3d metals, HSE06 missed the measured gap, mostly an edge of absorption, by 0.7 eV on average, and was usually too wide."}, "notes": ["The least direct gap is taken within one spin.", "HSE06 can hold up moments and open a false gap in a compound that is really a metal, as many with one d electron or a mixed valence are.", "HSE06 with spin–orbit coupling isn't set up here for magnets.", "Spin–orbit coupling, which is left out, may change this gap.", "Coordinates of k are in the reciprocal axes of the conventional cell.", "The remaining notes are on the crystal's structure and ground state.", "Nearly all the compounds of Fr from which the hull is built are copies of like elements' compounds, so a missing competing phase is likelier than usual.", "r²SCAN+U can choose the wrong magnetic order, or give one to a crystal that really has none."], "caution": "The crystal's structure or ground state is in some doubt; see the notes after the results.", "values": {"band_gap_eV": 0.9, "gap_type": "indirect, but nearly direct", "valence_top_at": "zone-boundary point k = (0, 0, 1)", "conduction_bottom_at": "Γ", "least_direct_gap_eV": 0.93, "least_direct_gap_at": "zone-boundary point k = (0, 0, 1)", "band_gap_with_spin_orbit_eV": null, "sizes_of_the_largest_moments_within_atomic_spheres_μB": {"Ni": 1.68, "Cu": 1.26, "F": 0.18}}, "structure": {"cell": {"a": 7.246, "b": 7.199, "c": 10.295}, "sites": [["Fr", "4e", 0, 0.25, 0.6232], ["Cu", "4a", 0, 0, 0], ["Ni", "4c", 0.25, 0.25, 0.25], ["F", "4e", 0, 0.25, 0.3214], ["F", "4e", 0, 0.25, 0.9343], ["F", "16j", 0.1862, 0.0538, 0.123]], "relaxed_in": "r²SCAN+U (U = 2.4 eV on Ni)", "starting_structure": "a guess, made by putting other elements into another crystal's structure, with its cell estimated from like compounds, by learned potentials and a fit to DFT's volumes"}, "ground_state": {"method": "r²SCAN+U", "program": "dft", "energy_above_hull_meV_per_atom": 0, "band_gap_eV": 0.0, "band_gap_with_spin_orbit_eV": 0.0, "magnetic_order": "ferrimagnetic"}, "notes_on_the_results": {"notes": ["Both edges belong to the spin of the negative moments.", "The structure was relaxed as a metal's, since r²SCAN+U leaves it no gap.", "The remaining notes are on the crystal's structure and ground state.", "The crystal comes out as a metal with its U, which suits insulators: a U favours moments, and an order of charges or orbitals that would open a gap can be missed."]}, "run_times": {"this_property": ["HSE06 single point with band energies, 3 runs (18 atoms, 3×3×3 k-mesh, spin-polarised): from 51 s to 55 s (both of those: bands at 6 k-points) on 32 vCPUs (Intel Xeon), summing to 2.7 min.", "PBEsol+U single point, 6 runs (18 atoms, 2×2×2 k-mesh, spin-polarised): 22 to 39 s each on 4 vCPUs (Intel Xeon), summing to 2.8 min.", "PBEsol+U search for the lowest filling of the orbitals (18 atoms, 2×2×2 k-mesh, spin-polarised, light settings): 56 s on 4 vCPUs (Intel Xeon).", "Together these used 1.7 vCPU-hours."]}}